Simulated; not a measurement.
{"formula": "Rb3CaCu2F9", "space_group": "P-3m1", "property": "relaxed structure and formation energy", "method": {"name": "r²SCAN", "program": "dft", "known_error": "On oxides and halides in our tests, it missed measured formation enthalpies by 0.07 eV per atom and volumes by 1% on average. Its competing phases and elements may have used any of our builds. Put on one zero, their energies agreed within 0.13 meV per atom in nine of ten, but about one magnetic run in fifty ended in another state."}, "notes": ["A learned potential took the relaxation's first steps, and DFT finished it. No distortion of lower symmetry was looked for, except any that an order of spins or orbitals brings, so the crystal may be unstable against one.", "The hull is built from a list of measured and predicted phases of these elements, in the same method. Most of those were relaxed by a learned potential and then loosely by DFT, which in a few left the potential's cell as it was.", "In our tests the cohesive energies of 22 transition metals missed by 0.4 eV per atom on average, and a compound carries its elements' errors in proportion.", "A label such as Rb1 counts that element's sites, in the structure's order.", "The formation energy is relative to bcc Rb, fcc Ca, fcc Cu and F₂ molecules.", "Our list of phases has no other structure of this formula, so none was compared.", "Without a U, r²SCAN can turn an insulating oxide or halide with moments into a metal.", "r²SCAN can give a metal moments that are too large, or that the real one lacks, and can choose the wrong order."], "caution": "Some of these results are doubtful; see the notes after them.", "values": {"formation_energy_eV_per_atom": -2.794, "energy_above_hull_meV_per_atom": 37, "cohesive_energy_eV_per_atom": 4.13, "band_gap_eV": 0.0, "states_at_fermi_level_per_eV_per_atom": 0.08, "unenhanced_sommerfeld_coefficient_mJ_per_K2_per_mol_of_atoms": 0.2, "density_g_per_cm3": 4.47, "volume_Å3_per_atom": 14.72, "magnetic_order": "ferromagnetic", "kind_of_order_is_decided_in_this_method": false, "net_moment_μB_per_formula_unit": 2.0, "dimensions_of_bonding": 3, "is_polar": false, "nearest_neighbours_Å": {"Cu–F": 2.02, "Ca–F": 2.22, "Rb–F": 2.93}, "neighbours": {"Rb1": "12 F (6 at 2.93 and 6 at 2.96 Å) [RbF₁₂ cuboctahedron]", "Rb2": "12 F (3 at 2.93, 6 at 2.96 and 3 at 3.04 Å) [RbF₁₂ cuboctahedron]", "Ca": "6 F at 2.22 Å [CaF₆ octahedron]", "Cu": "6 F (3 at 2.02 and 3 at 2.05 Å) [CuF₆ octahedron]", "F1": "2 Cu at 2.05 Å (180° apart) and 4 Rb (2 at 2.93 and 2 at 2.96 Å)", "F2": "1 Cu at 2.02 Å, 1 Ca at 2.22 Å and 4 Rb (1 at 2.93, 2 at 2.96 and 1 at 3.04 Å)"}, "shortest_distances_of_other_pairs_Å": {"Rb–Cu": 3.51, "Rb–Ca": 3.64}, "lowest_mixture_of_other_formulas": [{"formula": "Rb2CuF4", "space_group": "Cmce", "share_of_atoms": 0.467, "formation_energy_eV_per_atom": -2.547, "structure_is_by_analogy": true}, {"formula": "RbCuF3", "space_group": "I4/mcm", "share_of_atoms": 0.333, "formation_energy_eV_per_atom": -2.38, "structure_is_from": "the Materials Project"}, {"formula": "CaF2", "space_group": "Fm-3m", "share_of_atoms": 0.2, "formation_energy_eV_per_atom": -4.245, "structure_is_from": "the Materials Project"}], "energy_above_that_mixture_meV_per_atom": 37}, "structure": {"cell": {"a": 5.919, "c": 7.277}, "sites": [["Rb", "1a", 0, 0, 0], ["Rb", "2d", "1/3", "2/3", 0.3279], ["Ca", "1b", 0, 0, 0.5], ["Cu", "2d", "1/3", "2/3", 0.8452], ["F", "3e", 0.5, 0, 0], ["F", "6i", 0.1746, 0.8254, 0.6808]], "relaxed_in": "r²SCAN", "before_relaxation": {"source": "a calculated one from the Alexandria database", "space_group": "P-3m1", "cell": {"a": 6.017, "c": 7.387}, "sites": [["Rb", "1a", 0, 0, 0], ["Rb", "2d", "1/3", "2/3", 0.3272], ["Ca", "1b", 0, 0, 0.5], ["Cu", "2d", "1/3", "2/3", 0.8437], ["F", "3e", 0.5, 0, 0], ["F", "6i", 0.1741, 0.8259, 0.6797]]}}, "notes_on_the_results": {"notes": ["The states at the Fermi level are averaged over about 0.1 eV. Its bands overlap so little that this average may be what gives it most of them, so they and the Sommerfeld coefficient are only rough.", "Through its 6 F, Ca shares corners with 6 Cu. Through its 6 F, Cu shares corners with 3 Ca and 3 Cu (Cu–F–Cu 180°). That count leaves out Rb.", "The magnetic order is undecided, since the lowest states are too close to rank with confidence.", "The Cu ions lie on a symmetry axis and, by a rough count from the net moment, may have their d level partly filled, and no run started from a Jahn–Teller distortion that alternates from ion to ion. So r²SCAN could have missed a gap that needs such a distortion, or an order of the orbitals or charges.", "It has no gap, as the valence and conduction bands overlap, by at least 0.03 eV."]}, "run_times": {"relaxation_and_ground_state": ["The learned potential PET-MAD, first guess at the structure, which DFT may not use (15 atoms): 13 s on 4 vCPUs (AMD EPYC).", "r²SCAN single point, 4 runs (15 atoms): from 7 s (144 k-points, light settings) to 18 s (144 k-points, spin-polarised, light settings) on 4 vCPUs, summing to 46 s.", "r²SCAN single point, 12 runs (spin-polarised): from 8 s (30 atoms, 72 k-points, light settings) to 68 s (60 atoms, 96 k-points, light settings) on 16 vCPUs, summing to 4.1 min.", "r²SCAN relaxation (15 atoms, 100 k-points, spin-polarised, 5 steps): 6 s on 16 vCPUs (AMD EPYC).", "r²SCAN single point with band energies, 4 runs (15 atoms, 486 k-points, spin-polarised): from 16 s (bands at 117 k-points) to 23 s (bands at 6 k-points) on 16 vCPUs, summing to 79 s.", "Together these used 93 vCPU-minutes."]}}